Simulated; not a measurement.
{"formula": "GdTi6Sn4", "space_group": "R-3m", "property": "orbital make-up of the electronic states", "method": {"name": "r²SCAN, with Löwdin's projections of the states", "program": "our DFT code", "known_error": "In our tests on 61 crystals, our DFT code and VASP agreed within 0.05 eV on a centre and 1 point on a share nine times in ten, but another choice of orbitals often changes a share by 10 to 60% of itself, and typically moves a centre by 0.1 eV, or by 0.3 for an early metal's d and 0.7 for a metal's p."}, "notes": ["Our DFT code projects the states on free atoms' orbitals, made orthogonal by Löwdin's method, and our own script averages over energy, so counts and shares are approximate.", "A shell's centre is the mean energy of the middle 80% of its filled states, over all its element's atoms, and its marks are the means around their 10% and 90% points. Its count includes its share of the bonds, so a formally empty shell has one too.", "r²SCAN puts Gd's filled 4f states about 3 eV too high, and its empty ones too low.", "Energies are from the Fermi level, and states are counted down to −12 eV, or −17 for Gd 5d, Ti 3d, Sn 5s and Sn 5p. A shell may have gaps between its marks, so its centre is a mean and needn't be a level. Weight in a distant band can pull a mark far out, and the centre too.", "Densities of states are of both spins, and are converged to about 5%, except beside narrow peaks and in dips. Those at the Fermi level are averaged over about 0.1 eV, so beside a steep edge they take in its tail.", "The rest of the states lies in shells that aren't named, such as most elements' outer s, or in no orbital, as between the atoms. Most metals' empty p shells aren't projected on, so their neighbours' counts and shares take in part of that weight.", "The d shell of Gd is wide enough to take in part of the neighbours' states, so its weight in the filled states and at the Fermi level can be too high.", "These states are calculated without spin–orbit coupling, which would split Gd 4f and Sn 5p.", "The remaining notes are on the crystal's structure and ground state.", "r²SCAN can give a metal moments that are too large, or that the real one lacks, and can choose the wrong order."], "caution": "The crystal's structure or ground state is in some doubt; see the notes after the results.", "values": {"filled_shells": {"Gd 5d": {"electrons_per_atom": 2.4, "centre_eV": -2.13, "lower_mark_eV": -6.9, "upper_mark_eV": -0.4}, "Gd 4f": {"electrons_per_atom": 7.0, "centre_eV": -5.3, "lower_mark_eV": -5.3, "upper_mark_eV": -5.3}, "Ti 3d": {"electrons_per_atom": 2.9, "centre_eV": -1.46, "lower_mark_eV": -3.7, "upper_mark_eV": -0.3}, "Sn 5s": {"electrons_per_atom": 1.4, "centre_eV": -7.89, "lower_mark_eV": -9.1, "upper_mark_eV": -4.8}, "Sn 5p": {"electrons_per_atom": 3.1, "centre_eV": -2.74, "lower_mark_eV": -5.0, "upper_mark_eV": -1.1}}, "states_at_the_fermi_level_per_eV_per_atom": 0.58, "mean_states_per_eV_per_atom_in_ranges_from_the_fermi_level": {"−1.5 to 0 eV": 0.87, "−0.3 to 0 eV": 0.64, "0 to 0.3 eV": 0.69, "0 to 1.5 eV": 0.91}, "shares_at_the_fermi_level_percent": {"Ti 3d": 75, "Gd 5d": 10, "Sn 5p": 8, "Sn 5s": 1, "the rest": 6}, "states_at_the_fermi_level_per_eV_per_atom_of_its_element": {"Gd 5d": 0.63, "Gd 4f": 0.023, "Ti 3d": 0.8, "Sn 5s": 0.011, "Sn 5p": 0.12}}, "structure": {"cell": {"a": 5.816, "c": 22.916}, "sites": [["Gd", "3a", 0, 0, 0], ["Ti", "18h", 0.1606, 0.8394, 0.4379], ["Sn", "6c", 0, 0, 0.1292], ["Sn", "6c", 0, 0, 0.3319]], "relaxed_in": "r²SCAN", "starting_structure": "a calculated one from the Open Quantum Materials Database"}, "ground_state": {"method": "r²SCAN", "program": "our DFT code", "energy_above_hull_meV_per_atom": 0, "magnetic_order": "ferrimagnetic", "kind_of_order_is_decided_in_this_method": false}, "notes_on_the_results": {"notes": ["Within 1.5 eV of the Fermi level the density of states, per eV and atom and averaged over about 0.1 eV, is highest (1.37) at −1.25 eV. It stays above half of that from −2.43 to −0.48 eV, which reaches beyond those 1.5 eV. Within 1.5 eV of the Fermi level it is lowest (0.58) at the Fermi level.", "The remaining notes are on the crystal's structure and ground state.", "The magnetic order is undecided, since the lowest states are too close to rank with confidence.", "A further run with spin–orbit coupling ended with markedly other moments than the ground state's, which may or may not be the coupling's doing."]}, "run_times": {"this_property": ["Our DFT code, r²SCAN single point with density of states (11 atoms, 7×7×7 k-mesh, 14×14×14 k-mesh for the density of states, spin-polarised): 89 s on 16 vCPUs (AMD EPYC)."]}}